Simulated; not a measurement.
{"formula": "Y(BH4)3", "space_group": "Fm-3c", "property": "point defect", "of": {"defect": "Si on B's site"}, "method": {"name": "HSE06 supercell at one k-point, with the atoms held where r²SCAN left them after a search in PBEsol, and corrected for its size", "program": "VASP 6.6.1, with our DFT code for the band gap and the permittivities, and pydefect 0.10.1 for the correction"}, "notes": ["Charges from +1 to −1 were calculated, in a supercell of 128 atoms whose images lie 11.0 Å apart. There, at one mean-value k-point, away from Γ, VASP relaxed eleven defect structures with PBEsol, and then, with r²SCAN, the best at each charge that the defect held. A relaxation stops, often at its first step in the second functional, once it is predicted to gain under 4 meV more in the first or 8 meV in the second, and that gain is counted. One that runs out of steps may have up to 50 meV left. The size correction (after Kumagai and Oba) uses a static permittivity of 5.0.", "Only the nearest neighbours are listed, so longer bonds may be left out.", "The remaining notes are on the crystal's structure and ground state.", "The gap in r²SCAN is typically 20 to 30% too narrow, by our tests."], "caution": "Some of these results are doubtful; see the notes after them.", "values": {"host_band_gap_eV": 5.89, "stable_charges": [1, 0, -1], "transition_levels": [{"charges": "+1/0", "above_valence_band_eV": 4.8, "below_conduction_band_eV": 1.09}, {"charges": "0/-1", "above_valence_band_eV": 5.07, "below_conduction_band_eV": 0.82}]}, "structure": {"cell": {"a": 10.993}, "sites": [["Y", "8b", 0, 0, 0], ["B", "24c", 0.25, 0, 0], ["H", "96i", 0, 0.0927, 0.1886]], "relaxed_in": "r²SCAN", "starting_structure": "a calculated one from the Open Quantum Materials Database"}, "ground_state": {"method": "r²SCAN", "program": "our DFT code", "energy_above_hull_meV_per_atom": 0, "magnetic_order": "none"}, "notes_on_the_results": {"notes": ["VASP then ran HSE06 on three of the defect's structures and on the perfect cell, with the atoms held. Those are the states that were stable in r²SCAN or might become so, and the hybrid hasn't tested any other charge. The valence-band top is the perfect cell's highest level, moved by r²SCAN's step from its k-point to the true top, and the gap of 5.9 eV is HSE06's by our DFT code.", "As the Fermi level rises through the gap, the defect's charge goes from +1 to 0, then −1. (+1/0) lies 4.80 eV above the valence-band top and 1.09 eV below the conduction-band bottom. (0/−1) lies 5.07 eV above the valence-band top and 0.82 eV below the conduction-band bottom.", "Counting from the valence-band top, the study from r²SCAN's energies, in the same gap, has (+1/0) at 4.71 eV; (0/−1) at 5.08 eV.", "At a charge of +1, it has 4 H at 1.47 Å, where B had 4 H at 1.22 Å. At a charge of 0, with one unpaired electron and 36% of the atoms' spin on one Si, it has 4 H at 1.51 to 1.56 Å, where B had 4 H at 1.22 Å, and lies 0.3 Å off the site, and one H atom has moved 0.7 Å off its site. At a charge of −1, it has 4 H at 1.54 to 1.66 Å, where B had 4 H at 1.22 Å, and lies 0.5 Å off the site, and one H atom has moved 1.0 Å off its site.", "HSE06 often makes so wide a gap too narrow, by a few tenths of an eV or, in the widest, by over 2 eV, so levels may lie further from one edge or both than is given, and one just inside the true gap may be missed."], "on_the_method": {"known_error": "Twenty donors' levels were 0.13 eV from measured ones on average, but the eight deeper than 0.1 eV were 0.3 off and the worst 1.2."}}, "run_times": {"this_property": ["Our DFT code, r²SCAN single point (32 atoms, 3×3×3 k-mesh): 4 s on 4 vCPUs (AMD EPYC).", "Our DFT code, HSE06 single point (32 atoms, 16 k-points): 14 s on 16 vCPUs (Intel Xeon).", "Our DFT code, r²SCAN single point with band energies (32 atoms, 4×4×4 k-mesh, bands at 4 k-points): 4 s on 4 vCPUs (AMD EPYC).", "Our DFT code, r²SCAN DFPT Γ-point phonons, permittivity and Born charges with their ground state (32 atoms, 3×3×3 k-mesh, further k-points of its own for the field's response): 15 s on 16 vCPUs (AMD EPYC).", "pydefect, finite-size charge corrections, 12 runs: 2 to 4 s each on 4 vCPUs (AMD EPYC), summing to 30 s.", "Its runs, timed or not, include those on the perfect crystal, and the semilocal search for the defect's structures."]}}